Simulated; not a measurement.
{"material": "amorphous P₁₀Te₉₀", "nominal_atomic_percent": {"P": 10.0, "Te": 90.0}, "how_its_cells_were_made": "A learned potential (a NEP) cooled 6 melts of about 100 atoms (starting temperature 1200 K) at 0.7 to 2.1 K/ps, under 0.3 GPa, and another, PET-MAD, annealed them. VASP, in r²SCAN+rVV10 without spin, then relaxed each glass's atoms and volume at 0 K. The melts were cooled under a load, which was chosen to bring six trial glasses near their measured densities. So fast a quench leaves more disorder than a real glass has, and the composition may really crystallise or unmix.", "cell": "Number 6 of 6. One cell's values scatter about the glass's.", "atoms_in_the_cell": {"P": 10, "Te": 90}, "structure": {"method": "A learned potential's quench, last relaxed in r²SCAN+rVV10 by our DFT code.", "cubic_cell_side_angstrom": 15.232, "positions_angstrom": {"P": [[2.28, 3.3, 0.81], [6.14, 4.13, 2.21], [4.18, 4.76, 3.01], [4.15, 3.3, 14.76], [3.21, 2.75, 2.75], [11.74, 2.39, 10.13], [3.17, 5.85, 1.28], [4.57, 5.51, 14.85], [6.39, 5.82, 0.84], [5.65, 2.41, 0.89]], "Te": [[9.51, 12.47, 6.2], [5.07, 9.17, 5.19], [9.6, 1.44, 1.86], [12.69, 11.69, 7.42], [2.13, 2.55, 11.62], [6.8, 9.57, 7.61], [1.32, 12.62, 0.64], [10.86, 14.13, 13.17], [7.31, 1.14, 3.69], [1.81, 13.3, 8.53], [3.77, 8.24, 1.63], [11.32, 0.87, 4.1], [14.95, 7.47, 11.94], [10.98, 12.29, 10.69], [8.82, 4.34, 3.82], [7.11, 13.63, 3.19], [4.39, 12.34, 5.39], [1.87, 6.5, 10.51], [12.74, 5.51, 2.93], [6.74, 14.11, 14.73], [5.13, 14.84, 10.78], [5.29, 8.46, 11.95], [14.02, 13.74, 6.02], [4.08, 12.31, 9.93], [8.78, 9.19, 9.87], [4.19, 11.59, 2.22], [14.35, 1.73, 4.25], [9.23, 8.18, 1.54], [2.62, 6.47, 6.49], [14.88, 10.47, 8.85], [11.82, 0.89, 15.15], [4.65, 11.47, 14.63], [12.89, 4.61, 10.31], [1.36, 8.75, 3.0], [0.95, 6.48, 14.34], [3.19, 3.23, 9.06], [8.98, 0.22, 9.34], [8.3, 0.69, 6.47], [5.51, 4.67, 12.08], [4.43, 15.06, 13.41], [13.99, 13.19, 1.72], [6.62, 10.18, 3.1], [9.04, 10.08, 13.32], [5.98, 2.84, 10.07], [12.23, 6.87, 14.31], [13.31, 8.2, 8.95], [13.04, 13.82, 9.67], [13.72, 0.73, 11.45], [0.15, 12.42, 4.04], [9.88, 7.0, 8.35], [1.44, 11.44, 12.0], [11.42, 13.24, 3.64], [7.19, 12.3, 7.85], [12.42, 10.17, 11.97], [9.21, 2.87, 10.1], [7.03, 5.84, 7.44], [9.55, 9.63, 5.71], [2.13, 11.21, 6.69], [4.58, 4.49, 6.45], [1.62, 2.99, 4.77], [2.59, 9.67, 13.88], [12.06, 1.82, 7.7], [3.98, 15.1, 5.19], [5.6, 0.99, 7.17], [10.65, 6.05, 10.96], [11.16, 9.47, 15.22], [1.26, 15.19, 11.5], [7.13, 9.55, 0.16], [8.47, 5.07, 14.94], [0.52, 4.2, 7.89], [7.73, 6.65, 4.89], [14.78, 1.65, 8.08], [14.45, 7.77, 0.82], [14.09, 9.37, 5.04], [13.76, 4.28, 14.08], [1.25, 5.97, 4.09], [14.17, 7.02, 6.54], [14.02, 3.3, 1.71], [7.68, 2.36, 14.64], [1.2, 1.16, 0.25], [2.93, 14.65, 1.66], [11.58, 9.33, 3.8], [3.54, 8.52, 9.71], [7.31, 6.7, 11.07], [6.72, 10.89, 11.58], [8.19, 14.42, 12.2], [9.38, 12.92, 1.78], [11.36, 4.28, 4.96], [11.27, 3.01, 13.49], [14.23, 11.73, 13.33]]}}, "density": {"method": "The volume that VASP's r²SCAN+rVV10 gave after the learned potential's quench.", "known_error": "It was about 4% under the measured density in 32 chalcogenide glasses and films.", "g_per_cm3": 5.54}, "thermal_conductivity": {"method": "Calculated by the harmonic theory of Allen and Feldman, in r²SCAN+rVV10 without spin, by our plane-wave PAW DFT code. That relaxed the cell's atoms again at its volume, to 0.003 eV/Å, and found its force constants by perturbation theory, at 300 eV and Γ. They were interpolated to 4×4×4 wavevectors. The long-ranged forces of the Born charges are left out in this cell, where the filled and empty levels at that k-point, which may be a defect's, lie within 0.5 eV, and the levels there are smeared by 0.05 eV. A mode's diffusivity sums its couplings to the others by the heat flux, and we gave that sum's delta function a Gaussian's standard deviation of 0.26 meV, which is four spacings of the lower half of the modes. The modes have Bose–Einstein statistics, and the structure is frozen at every temperature. Anharmonicity, the long free paths of sound waves, any electrons' heat and a film's interfaces are left out.", "known_error": "It usually reads low, and it failed its check on changes. For about 35 chalcogenide glasses and films at room temperature, it gave a median of about 0.75 of the measured value, and 0.6 to 1.15 for eight in ten. Most bulk selenides read about 0.7, as did Ge₂Sb₂Te₅, the best-measured film, while one laboratory's films and two Te-rich glasses mostly read high. It followed the changes among bulk Ge–Ga–Se glasses, but among like tellurides it did worse than assuming none. Other temperatures are unchecked, and many such glasses soften or crystallise below 600 K.", "cautions": ["Some of these results are doubtful; see the notes after them."], "at_300_k_w_per_m_k": 0.141, "along_x_y_and_z_at_300_k_w_per_m_k": [0.151, 0.122, 0.149], "by_temperature_w_per_m_k": {"100 K": 0.134, "150 K": 0.138, "200 K": 0.14, "250 K": 0.14, "300 K": 0.141, "400 K": 0.141, "500 K": 0.141, "600 K": 0.142}, "notes_on_the_results": {"cautions": ["In this cell, some interpolated modes away from Γ are imaginary, and are left out."]}}, "notes_on_the_results": {"remarks": ["2 of the 6 melts showed Bragg peaks at first, and ended amorphous only when cooled again, faster."]}, "run_times": ["r²SCAN+rVV10 relaxation, perturbation theory and Allen–Feldman sums in our DFT code (100 atoms): 2,737 s on 16 vCPUs (AMD EPYC)."]}